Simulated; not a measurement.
{"formula": "Ba2LaRuO6", "space_group": "C2/m", "property": "effective masses", "method": {"name": "r²SCAN without spin–orbit coupling or phonons, as the bare bands' conductivity masses, averaged over each edge's carriers at 300 K", "program": "The DFT code and BoltzTraP2 26.3.1", "known_error": "We have no test on magnets, whose masses depend strongly on the functional."}, "notes": ["A carrier's mass is the harmonic mean over directions.", "The distance to the next band is the least at one k-point, among the states within 0.1 eV of the edge.", "The moments are held in their order, which a real crystal may have lost at 300 K. Another order, even of nearly the same energy, can halve or double a heavy mass.", "Values are capped at 50 mₑ. A heavier mass is only rough, and the interpolation's noise can make it far too light.", "The remaining notes are on the crystal's structure and ground state.", "r²SCAN can choose the wrong magnetic order, or give one to a crystal that really has none."], "caution": "Some of these results are doubtful; see the notes after them.", "values": {"electron_mass_mₑ": 1.1, "electron_masses_by_direction_mₑ": {"along b": 0.71, "along c": 0.79, "normal to the bc plane": "over 50"}, "electron_density_of_states_mass_mₑ": 1.8, "effective_density_of_conduction_states_at_300_K_per_cm3": 6.1e+19, "distance_to_the_next_conduction_band_of_its_spin_eV": 0.41, "hole_mass_mₑ": 2.8, "hole_masses_by_direction_mₑ": {"along b": 1.8, "along c": 2.2, "normal to the bc plane": 38}, "hole_density_of_states_mass_mₑ": 3.4, "effective_density_of_valence_states_at_300_K_per_cm3": 1.6e+20, "distance_to_the_next_valence_band_of_its_spin_eV": 0.17}, "structure": {"cell": {"a": 10.446, "b": 6.028, "c": 6.097, "beta": 125.24}, "sites": [["Ba", "4i", 0.2477, 0, 0.7443], ["La", "2a", 0, 0, 0], ["Ru", "2d", 0, 0.5, 0.5], ["O", "4i", 0.2738, 0, 0.2219], ["O", "8j", 0.0278, 0.2709, 0.3029]], "relaxed_in": "r²SCAN", "starting_structure": "a measured one from the Crystallography Open Database"}, "ground_state": {"method": "r²SCAN", "program": "dft", "energy_above_hull_meV_per_atom": 0, "magnetic_order": "antiferromagnetic"}, "notes_on_the_results": {"notes": ["Electrons: 0.71 mₑ along b, 0.79 along c and 52 normal to the bc plane, with a harmonic mean of 1.12. Their density-of-states mass, with all bands and valleys, is 1.81 mₑ. At the edge's own wavevector, the next band of its spin lies 0.58 eV higher. Among the states within 0.1 eV of the edge, that vertical distance falls to about 0.41 eV.", "The gap of these bands, 1.16 eV, is well under HSE06's, 2.42, so their edges may be other states than the real ones, or have other shapes.", "The magnetic cell is twice as large as the crystal's primitive cell. That folds the bands, so the next band can be the same one, brought from another wavevector.", "The remaining notes are on the crystal's structure and ground state.", "The crystal's relaxation began in space group P-1 with 10 atoms in the primitive cell, and ended within 0.03 Å of the higher symmetry of space group C2/m.", "Without a U, the gap in r²SCAN of a compound with moments on an open d shell can be several times too narrow.", "The ground state leaves out spin–orbit coupling, which is strong on Ru, and can change or remove the moments, and with them the order and any gap."]}, "run_times": {"this_property": ["r²SCAN single point with band energies, 5 runs (20 atoms, 108 k-points, spin-polarised): from 56 s (bands at 91 k-points) to 2.6 min (bands at 320 k-points) on 16 vCPUs, summing to 8.2 min.", "BoltzTraP2, band interpolation and Boltzmann transport (20 atoms, 10 bands, 614 irreducible k-points): 8 s on 4 vCPUs (Intel Xeon).", "Together these used 2.2 vCPU-hours."]}}